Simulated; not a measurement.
{"formula": "Ag2Au4Ga", "space_group": "C2/m", "property": "plasma frequency and Fermi velocity", "method": {"name": "r²SCAN", "program": "The DFT code and BoltzTraP2 26.3.1", "known_error": "In our tests on 28 metals, its plasma frequencies missed the measured ones by 13% in the median and were mostly too high, most of all in the magnets Fe and FeSn, at 1.7 and 2.6 times the measured."}, "notes": ["BoltzTraP2 interpolated the bands from 3473 irreducible k-points. The sums over the Fermi surface are at 300 K, without spin–orbit coupling. The plasma frequency is Drude's, unscreened. All electrons are taken to have one mean free path λ, which isn't calculated. Correlations that make electrons heavier are left out."], "structure": {"cell": {"a": 14.677, "b": 2.9, "c": 6.52, "beta": 115.54}, "sites": [["Ag", "4i", 0.2299, 0, 0.1908], ["Au", "4i", 0.0899, 0, 0.7287], ["Au", "4i", 0.3923, 0, 0.6381], ["Ga", "2a", 0, 0, 0]], "relaxed_in": "r²SCAN", "starting_structure": "a calculated one from the Alexandria database"}, "values": {"plasma_frequency_eV": 6.51, "rms_fermi_velocity_1e5_m_per_s": 10.4, "resistivity_times_mean_free_path_1e-16_ohm_m2": 12.7, "lowest_plasma_frequency_eV": 5.56, "highest_plasma_frequency_eV": 7.12, "resistivity_times_mean_free_path_along_best_axis_1e-16_ohm_m2": 10.9, "resistivity_times_mean_free_path_along_worst_axis_1e-16_ohm_m2": 17.8}, "ground_state": {"method": "r²SCAN", "program": "dft", "energy_above_hull_meV_per_atom": 72, "magnetic_order": "none"}, "notes_on_the_results": {"notes": ["The plasma frequency is 7.12 eV along c, 6.74 along b and 5.56 normal to the bc plane, with a root mean square of 6.51. On their own k-mesh, these sums have 0.27 states per eV and atom at the Fermi level.", "The resistivity times λ is 10.9 × 10⁻¹⁶ Ω m² along b, 11.4 at 2° from c and 17.8 at 2° from the normal to the bc plane, with a harmonic mean of 12.7."]}, "run_times": {"this_property": ["r²SCAN single point with band energies, 11 runs (7 atoms, 405 k-points): from 10 s (bands at 176 k-points) to 35 s (bands at 663 k-points) on 16 vCPUs, summing to 3.2 min.", "BoltzTraP2, band interpolation and Boltzmann transport, 3 runs (7 atoms, 6 bands): from 11 s (176 irreducible k-points) to 19 s (1,326 irreducible k-points) on 4 vCPUs (AMD EPYC), summing to 41 s.", "BoltzTraP2, band interpolation and Boltzmann transport (7 atoms, 6 bands, 3,473 irreducible k-points): 35 s on 32 vCPUs (Intel Xeon).", "Together these used 73 vCPU-minutes."]}}